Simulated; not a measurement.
{"formula": "Mg4Ir7As6", "space_group": "Im-3m", "property": "surface energy and work function", "of": {"face": "(1 1 1)", "terminations": ["3 As, with Mg4Ir6 at 0.30 Å beneath it as cut", "Ir, with 3 As at 0.87 Å beneath it as cut"]}, "method": {"name": "r²SCAN on a slab", "program": "dft", "known_error": "In our r²SCAN tests, work functions were 0.2 eV too low on average and up to 0.7 (37 faces of 16 crystals), and five elements' mean surface energies within 21% of measurement; compounds' are untested."}, "notes": ["The surface stress is rough: in our test on one face of a metal, it went from 0.8 to 1.9 N/m with the mesh and the thickness.", "The cut breaks 13.1 Ir–As (2.53 to 2.55 Å), 10.5 Mg–As (2.92 Å), 10.5 Mg–Ir (2.87 Å) and 5.3 Ir–Ir (2.87 Å) bonds per nm², for the two new faces together.", "The slab's two sides differ, so its energy and stress are their means, and any pair of numbers is in the order of the terminations.", "The slab is bare and stoichiometric. A learned potential (PET-OMat) chose its cut and starting positions, from which r²SCAN relaxed it, with its middle held. A reconstruction may have been missed, and no other thickness was tried.", "The values leave out spin–orbit coupling."], "values": {"mean_surface_energy_J_per_m2": 1.09, "work_function_eV": [4.3, 4.44], "mean_tensile_surface_stress_averaged_over_directions_N_per_m": 1.7, "outer_atoms_move_out_from_slab_middle_A": [{"As": 0.06}, {"Ir": -0.6}]}, "structure": {"cell": {"a": 8.116}, "sites": [["Mg", "8c", 0.25, 0.25, 0.25], ["Ir", "2a", 0, 0, 0], ["Ir", "12d", 0.25, 0, 0.5], ["As", "12e", 0.3145, 0, 0]], "relaxed_in": "r²SCAN", "starting_structure": "a measured one from the Crystallography Open Database", "slab": {"atoms": 85, "thickness_A": 11.7, "surface_cell": {"a": 11.48, "b": 11.48, "gamma": 60.0}}}, "ground_state": {"method": "r²SCAN", "program": "dft", "energy_above_hull_meV_per_atom": 6, "magnetic_order": "none"}, "run_times": {"this_property": ["The learned potential PET-OMat, first guess at the structure, which DFT may not use (17 atoms): 9 s on 4 vCPUs (Intel Xeon).", "The learned potential PET-OMat, screening and relaxations of candidate slabs, 3 runs (at most 112 atoms): from 69 s (1 face) to 3.9 min (7 faces) on 16 vCPUs (AMD EPYC), summing to 6.3 min.", "r²SCAN relaxation in a fixed cell, 4 runs (cell with vacuum): from 55 s (51 atoms, 25 k-points, 6 steps) to 1.8 min (85 atoms, 16 k-points, 5 steps) on 16 vCPUs (AMD EPYC), summing to 5.0 min.", "r²SCAN single point, 6 runs: from 42 s (17 atoms, 784 k-points) to 88 s (51 atoms, 49 k-points, cell with vacuum) on 16 vCPUs, summing to 6.4 min.", "r²SCAN single point (17 atoms, 700 k-points): 2.3 min on 4 vCPUs (AMD EPYC).", "Together these used 4.9 vCPU-hours.", "These runs were for 4 cuts of its faces together."]}}